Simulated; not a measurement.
{"formula": "Ba3Sr2Si2N6", "space_group": "C2/c", "property": "Seebeck coefficient against doping and temperature", "of": {"carriers": "electrons"}, "method": {"name": "Boltzmann equation at a constant relaxation time, on r²SCAN's bands with spin–orbit coupling", "program": "The DFT code and BoltzTraP2 26.3.1", "known_error": "In our only tests with gaps over 1 eV in r²SCAN, on three oxides and TiCoSb, whose gaps reach 2.2 eV, it fell short of all 14 measured coefficients, typically by a third. Our checks add no k-points between the lines that a note describes, so a value can occasionally be off by several times what they show, above all where many bands cross near an edge, as in a supercell."}, "notes": ["Each mass is that of one parabolic band with as many electrons and the same conductivity or Seebeck coefficient.", "The values without an axis are for grains of all orientations side by side. In so low a symmetry the axes are the conductivity's principal ones, which are found anew at each doping and temperature.", "While one sign of carrier conducts, the coefficient depends on how the relaxation time changes with energy, and not on its length. The second set of values has scattering in proportion to the density of states, which in doped crystals missed measurements by more, nearly always falling short, and sometimes had the wrong sign.", "The highest power factor is sought among the dopings of 10¹⁷ to 10²¹ per cm³ that give the coefficient the carriers' own sign, and leave the Fermi level within 0.5 eV of the gap.", "Doping only moves the Fermi level in the static crystal's bands, which is crude at 10²¹ per cm³. Phonon drag and polarons are left out, and whether the crystal can be so doped or so heated isn't calculated.", "The remaining notes are on the crystal's structure and ground state.", "The gap in r²SCAN is typically 20 to 30% too narrow, by our tests."], "values": {"net_doping_per_cm3": [1e+18, 1e+19, 1e+20, 1e+21], "seebeck_coefficient_microvolt_per_K": {"300 K": [-412, -221, -76, -23], "600 K": [-507, -312, -138, -44], "900 K": [-566, -369, -186, -64]}, "seebeck_coefficient_with_scattering_by_density_of_states_microvolt_per_K": {"300 K": [-360, -172, -38, 3], "600 K": [-447, -252, -81, 7], "900 K": [-499, -303, -119, 4]}, "seebeck_coefficient_by_axis_microvolt_per_K": {"best conducting": {"300 K": [-415, -224, -80, -24], "600 K": [-513, -318, -144, -46], "900 K": [-574, -377, -194, -67]}, "second": {"300 K": [-412, -221, -75, -18], "600 K": [-505, -309, -134, -35], "900 K": [-560, -364, -178, -54]}, "third": {"300 K": [-408, -217, -71, -26], "600 K": [-501, -306, -132, -49], "900 K": [-561, -365, -182, -69]}}, "conductivity_over_relaxation_time_1e18_per_ohm_m_s": {"300 K": [0.05, 0.49, 4.3, 23], "600 K": [0.044, 0.44, 3.9, 22], "900 K": [0.039, 0.38, 3.5, 21]}, "conductivity_over_relaxation_time_by_axis_1e18_per_ohm_m_s": {"best conducting": {"300 K": [0.056, 0.56, 5.1, 32], "600 K": [0.052, 0.51, 4.8, 31], "900 K": [0.047, 0.46, 4.3, 29]}, "second": {"300 K": [0.051, 0.5, 4.4, 20], "600 K": [0.045, 0.45, 4.0, 19], "900 K": [0.039, 0.38, 3.5, 18]}, "third": {"300 K": [0.042, 0.41, 3.4, 18], "600 K": [0.036, 0.35, 3.1, 17], "900 K": [0.03, 0.3, 2.7, 16]}}, "undoped_seebeck_coefficient_microvolt_per_K": {"900 K": -630}, "undoped_seebeck_coefficient_with_scattering_by_density_of_states_microvolt_per_K": {"900 K": -901}, "undoped_seebeck_coefficient_by_axis_microvolt_per_K": {"best conducting": {"900 K": -529}, "second": {"900 K": -708}, "third": {"900 K": -700}}, "undoped_conductivity_over_relaxation_time_1e18_per_ohm_m_s": {"900 K": 0.00028}, "undoped_conductivity_over_relaxation_time_by_axis_1e18_per_ohm_m_s": {"best conducting": {"900 K": 0.00036}, "second": {"900 K": 0.00027}, "third": {"900 K": 0.00021}}, "undoped_carriers_of_each_sign_per_cm3": {"900 K": 6000000000000000.0}, "fermi_level_above_the_conduction_band_bottom_eV": {"300 K": [-0.06, 0.01, 0.13, 0.45], "600 K": [-0.18, -0.05, 0.11, 0.44], "900 K": [-0.32, -0.14, 0.07, 0.42]}, "conductivity_mass_in_electron_masses": {"300 K": [0.57, 0.58, 0.66, 1.2], "600 K": [0.64, 0.65, 0.72, 1.3], "900 K": [0.73, 0.74, 0.8, 1.3]}, "seebeck_mass_in_electron_masses": {"300 K": [0.53, 0.53, 0.56, 0.76], "600 K": [0.56, 0.56, 0.58, 0.73], "900 K": [0.59, 0.59, 0.61, 0.72]}, "highest_power_factor_over_relaxation_time_1e10_W_per_m_K2_s": {"300 K": 2.8, "600 K": 7.4, "900 K": 13}, "doping_at_that_power_factor_per_cm3": {"300 K": 3e+19, "600 K": 1e+20, "900 K": 2e+20}, "seebeck_coefficient_at_that_power_factor_microvolt_per_K": {"300 K": -138, "600 K": -140, "900 K": -147}, "gap_of_these_bands_eV": 1.64}, "structure": {"cell": {"a": 10.289, "b": 6.895, "c": 13.564, "beta": 100.5}, "sites": [["Ba", "4e", 0, 0.1032, 0.25], ["Ba", "8f", 0.0576, 0.2336, 0.9918], ["Sr", "8f", 0.1548, 0.4377, 0.7128], ["Si", "8f", 0.2235, 0.3561, 0.4241], ["N", "8f", 0.0683, 0.4482, 0.3744], ["N", "8f", 0.1601, 0.0841, 0.6509], ["N", "8f", 0.2168, 0.0943, 0.4447]], "relaxed_in": "r²SCAN", "starting_structure": "a guess, made by putting other elements into another crystal's structure, and relaxing or resizing it with learned potentials"}, "ground_state": {"method": "r²SCAN", "program": "dft", "energy_above_hull_meV_per_atom": 0, "magnetic_order": "none"}, "notes_on_the_results": {"notes": ["The bands have a gap of 1.64 eV, against a gap of 1.64 eV without spin–orbit coupling.", "The sums count the calculated bands' states within 1.2 eV of the band edges, with BoltzTraP2's limit on the Fermi function's argument (fd._FD_XMAX) set to 60. For the second set, our script finds the mean squared velocity at each energy in bins of 0.005 meV, on up to eight randomly shifted k-meshes.", "BoltzTraP2 interpolated the bands from 1,061 k-points that symmetry leaves distinct, and misses further points near the edges by about 1 meV. The crystal's lattice planes lie up to 13.3 Å apart, so each k-point near a band edge was put on a line of 16 across the zone, at right angles to those planes. As a check, the sums were repeated with lines of half as many, and with a Fourier series that is smoother from one line to the next, each time with other random shifts. That changes the given tables of Seebeck coefficients and conductivities by 5% or less, with a coefficient's size taken as at least 86 μV/K and at most 500.", "The undoped values hang on the gap, and the coefficient above all on the assumption that electrons and holes have the same relaxation time. At 900 K they hold only for a perfect crystal, since a real one's defects can outnumber so few carriers. At 300 and 600 K so few carriers cross the gap that they aren't given."]}, "run_times": {"this_property": ["r²SCAN+SOC single point with band energies, 3 runs (26 atoms, 24 k-points): from 14 s (bands at 5 k-points) to 68 s (bands at 91 k-points) on 16 vCPUs, summing to 2.2 min.", "r²SCAN+SOC single point with band energies, 5 runs (26 atoms, 24 k-points, bands at 196 k-points): 2.1 to 5.7 min each on 16 vCPUs (Intel Xeon), summing to 19 min.", "BoltzTraP2, band interpolation and Boltzmann transport, 3 runs (26 atoms, 19 bands): from 17 s (537 irreducible k-points) to 33 s (1,061 irreducible k-points) on 4 vCPUs (AMD EPYC), summing to 77 s.", "Together these used 5.8 vCPU-hours."]}}